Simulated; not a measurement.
{"formula": "C8H22N8NiO10", "space_group": "P-1", "property": "band gap and magnetic moments under pressure", "method": {"name": "r²SCAN+rVV10, from cells of slightly less and more volume with the shape and atoms relaxed, at 0 K", "program": "dft", "known_error": "In our tests of r²SCAN on nine mostly stiff crystals without moments, the gap's dE/d ln V was on average 1.0 eV from the measured one and its dE/dP 7 meV per GPa, though a soft crystal's error per GPa can be many times that, and those tests say nothing of a magnet's slopes."}, "notes": ["Its molecules, chains or layers are only weakly bound to one another, so the modulus, and any slope per GPa, is rough.", "The remaining notes are on the crystal's structure and ground state.", "Without a U, the gap in r²SCAN+rVV10 of a compound with moments on an open d shell can be several times too narrow.", "r²SCAN+rVV10 can choose the wrong magnetic order, or give one to a crystal that really has none."], "caution": "The crystal's structure or ground state is in some doubt; see the notes after the results.", "values": {"gap_slope_with_pressure_meV_per_GPa": 59.1, "gap_slope_with_log_volume_eV": -1.56, "least_direct_gap_slope_with_log_volume_eV": -1.26, "log_moment_slope_with_log_volume": null, "hydrostatic_bulk_modulus_GPa": 26.4}, "structure": {"cell": {"a": 6.792, "b": 7.148, "c": 9.449, "alpha": 103.9, "beta": 102.96, "gamma": 111.9}, "sites": [["Ni", "1a", 0, 0, 0], ["C", "2i", 0.1179, 0.2598, 0.5621], ["C", "2i", 0.197, 0.7368, 0.1198], ["C", "2i", 0.2493, 0.7877, 0.8586], ["C", "2i", 0.3057, 0.7209, 0.9971], ["O", "2i", 0.1068, 0.8624, 0.1438], ["O", "2i", 0.1268, 0.8843, 0.8468], ["O", "2i", 0.2117, 0.6254, 0.2029], ["O", "2i", 0.2931, 0.2859, 0.1054], ["O", "2i", 0.3343, 0.7454, 0.7573], ["N", "2i", 0.0807, 0.7379, 0.4622], ["N", "2i", 0.2143, 0.2752, 0.4521], ["N", "2i", 0.2283, 0.2502, 0.6933], ["N", "2i", 0.3997, 0.2274, 0.4649], ["H", "2i", 0.136, 0.7074, 0.3705], ["H", "2i", 0.1069, 0.2373, 0.3428], ["H", "2i", 0.1642, 0.7382, 0.5668], ["H", "2i", 0.143, 0.2066, 0.7648], ["H", "2i", 0.2845, 0.5561, 0.9527], ["H", "2i", 0.2777, 0.4169, 0.151], ["H", "2i", 0.3673, 0.2281, 0.6939], ["H", "2i", 0.3509, 0.0908, 0.3733], ["H", "2i", 0.4344, 0.2941, 0.1695], ["H", "2i", 0.4888, 0.8166, 0.0588], ["H", "2i", 0.526, 0.3491, 0.4537]], "relaxed_in": "r²SCAN+rVV10", "starting_structure": "a measured one from the Crystallography Open Database"}, "ground_state": {"method": "r²SCAN+rVV10", "program": "dft", "energy_above_hull_meV_per_atom": 110, "band_gap_eV": 3.62, "magnetic_order": "ferromagnetic", "kind_of_order_is_decided_in_this_method": false}, "notes_on_the_results": {"notes": ["With 2% less and more volume (steps of 0.02 in ln V), and the shape and atoms relaxed, in the same magnetic order, the pressure changes by +0.57 and −0.48 GPa, which is a bulk modulus of 26.4 GPa. Each 1% of volume changes a by 0.23%, b by 0.36% and c by 0.13%, and the angles too.", "The r²SCAN+rVV10 gap changes by +32 meV when squeezed and by −30 meV when stretched, so dE/d ln V is −1.56 eV and dE/dP is 59.1 meV per GPa.", "The least direct gap changes by +26 meV when squeezed and by −25 meV when stretched, so its dE/d ln V is −1.26 eV and its dE/dP is 47.8 meV per GPa.", "The moments are too weak for a slope, at 0.043 μB per atom. From the squeezed cell to the stretched one, the integral of the spin density's size is 0.043, 0.043 and 0.043 μB per atom.", "The remaining notes are on the crystal's structure and ground state.", "The magnetic order is undecided, since the lowest states are too close to rank with confidence."]}, "run_times": {"this_property": ["r²SCAN+rVV10 relaxation in a fixed cell, 11 runs (49 atoms, 120 k-points, spin-polarised): from 77 s (1 step) to 4.7 min (9 steps) on 16 vCPUs (Intel Xeon), summing to 34 min.", "r²SCAN+rVV10 single point with band energies, 3 runs (49 atoms, 120 k-points, spin-polarised): from 44 s (bands at 78 k-points) to 99 s (bands at 77 k-points) on 16 vCPUs (Intel Xeon), summing to 3.2 min.", "Together these used 9.9 vCPU-hours."]}}